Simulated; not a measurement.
{"formula": "SrPdZn2Ga", "space_group": "Imm2", "property": "optical response and colour of a metal", "method": {"name": "r²SCAN", "program": "our DFT code", "known_error": "In our tests on 21 metals, its reflectance near 633 nm missed the measured one by 4 percentage points in the median, but by 19 to 28 in copper, TiN and AuAl₂, and in an earlier test by 38 in VN."}, "notes": ["The spectrum is that of independent particles, without local fields or spin–orbit coupling. The free electrons' damping isn't calculated, but taken as 0.1 eV. The transitions between bands are smeared by 0.1 eV, and their lifetimes, which would smooth peaks and dips, are left out.", "A reflectance is a flat surface's at normal incidence, and the colour is that of its mirror reflection in daylight. They and ε are means over polarisations. The film is free-standing and has that mean ε, and the sunlight is AM1.5G. The sphere is far smaller than the wavelength, and a value for a range is a mean over photon energy.", "The lowest plasmon is taken as the first energy at which ε₁ rises through zero with an ε₂ under 2, or under 5 if that zero is sharp. The strongest peak of energy loss can lie far higher. Over 8 eV ε₁ often grazes zero, so the plasmon can be many eV wide, and another zero could have counted. Its energy hasn't been tested against measurement."], "structure": {"cell": {"a": 4.436, "b": 4.439, "c": 10.181}, "sites": [["Sr", "2a", 0, 0, 0], ["Pd", "2b", 0, 0.5, 0.247], ["Zn", "2a", 0, 0, 0.3719], ["Zn", "2b", 0, 0.5, 0.7498], ["Ga", "2a", 0, 0, 0.6287]], "relaxed_in": "r²SCAN", "starting_structure": "a calculated one from the Alexandria database"}, "values": {"unscreened_plasma_energy_of_free_electrons_eV": 5.52, "least_unscreened_plasma_energy_over_polarisations_eV": 4.88, "polarisation_of_plasmon_and_onset": "along a", "lowest_plasmon_eV": 11.61, "interband_onset_eV": null, "reflectance_percent": {"450 nm": 60, "550 nm": 69, "633 nm": 72, "650 nm": 71}, "permittivity_at_633_nm": {"ε1": -14, "ε2": 15}, "interband_ε2": {"0.5 eV": 38, "0.75 eV": 44, "1 eV": 32, "1.25 eV": 29, "1.5 eV": 23, "2 eV": 13, "3 eV": 5.8, "5 eV": 5.4}, "plasmonic_quality_−ε1/ε2_at_633_nm": 0.93, "colour_CIELAB": {"L*": 87, "a*": -2, "b*": 7, "C*": 8}, "sunlight_absorbed_by_an_opaque_piece_percent": 30, "daylight_through_a_10_nm_film_percent": 33, "width_of_hyperbolic_range_eV": 0.0, "absorption_of_a_small_sphere_in_water_um2_per_um3": {"400 to 700 nm": 29, "700 to 1350 nm": 4.5}, "mean_interband_ε2_from_800_to_2500_nm": 33}, "ground_state": {"method": "r²SCAN", "program": "our DFT code", "energy_above_hull_meV_per_atom": 57, "magnetic_order": "none"}, "repeats": [{"of": "a metal's optical spectrum", "report": ["Where the record gives no value, any figure that this repeat has for it isn't a value either.", "Optical spectrum by independent particles, in VASP with r²SCAN, on the structure that r²SCAN relaxed in our DFT code, without local fields or spin–orbit coupling. It takes from our DFT code what the highest bands add to ε₁. The free electrons' damping isn't calculated, but taken as 0.1 eV. VASP smears the transitions by 0.25 eV, against 0.1 in our DFT code, so more of the lowest ones' absorption can show at 0.5 eV.", "The free electrons' plasma energy is 5.55 eV (5.9 along a, 5.8 along b and 5.0 along c). The plasmon is given for light polarised along a, where the crystal conducts best. With the other transitions, the lowest plasmon lies at 11.55 eV, where that polarisation's ε₁ rises through zero and ε₂, with the free electrons' part, is 0.83.", "The transitions between bands give a mean ε₂ of 52 at 0.5 eV, 32 at 1 eV, 14 at 2 eV, 5.8 at 3 eV and 5.3 at 5 eV. For light polarised along a, their ε₂ is already over 1 at 0.3 eV, the lowest energy that is looked at, so no onset is given. A clear window, in which it stays under 1 just above the plasmon, is looked for only where the plasmon lies under 5 eV.", "At 633 nm (1.96 eV) the mean ε is −12 + 15i, so that −ε₁/ε₂ is 0.83, and a flat surface reflects 70%, as a mean over polarisations. By axis, ε is −15 + 13i along a, −9.0 + 19i along b and −13 + 13i along c. By axis it reflects 74% along a, 64% along b and 71% along c, a contrast of 11 points by the unrounded values.", "It reflects 60% at 450 nm, 69% at 550 nm and 70% at 650 nm. In daylight that is a lightness L* of 86, with a* = −2 (red is positive and green negative) and b* = 7 (yellow is positive and blue negative), for a chroma of 7.", "An opaque piece absorbs 30% of sunlight (AM1.5G), and a free film 10 nm thick, with its ε averaged over directions, would pass 32% of daylight.", "A sphere of it in water, far smaller than the wavelength, has a cross-section for absorption, in μm² for each μm³, of 28 from 400 to 700 nm and 4.5 from 700 to 1350 nm, as means over photon energy. It has no strong, clear peak between 0.5 and 5 eV, but rises to 89 by 5 eV. The sphere's plasmon needs ε₁ near −3.5 and a small ε₂.", "From 800 to 2500 nm the transitions between bands give a mean ε₂ of 34. Within that range their ε₂ is 52 at 0.5 eV, 41 at 0.75 eV, 32 at 1 eV, 28 at 1.25 eV and 23 at 1.5 eV.", "From 3.35 eV to 3.95 eV, ε₁ is negative for one polarisation and positive for another. But to count as hyperbolic it has to be larger in size than ε₂ in both, and no such range is 0.05 eV wide. Within that stretch it comes nearest at 3.52 eV, where ε is −2.7 + 4.9i along a, −3.7 + 5.9i along b and 0.40 + 5.7i along c.", "These values are from the mean of the spectra on several k-meshes, whose plasma energies are 5.4, 5.6 and 5.6 eV."]}], "notes_on_the_results": {"notes": ["The free electrons' plasma energy is 5.52 eV (5.8 along a, 5.8 along b and 4.9 along c). The plasmon is given for light polarised along a, where the crystal conducts best. That polarisation's ε₁ first rises through zero at 4.04 eV, but with an ε₂ of 4.2 that is too damped to count as a plasmon. With such a loss a zero counts only if its width is under a fifth of its energy, and this one's width is 1.32 eV. The lowest zero that is sharp, or has little loss, is the plasmon at 11.61 eV.", "For light polarised along a, the ε₂ of the transitions between bands is already over 1 at 0.3 eV, the lowest energy that is looked at, so no onset is given. A clear window, in which it stays under 1 just above the plasmon, is looked for only where the plasmon lies under 5 eV.", "At 633 nm, by axis, ε is −16 + 12i along a, −11 + 20i along b and −14 + 12i along c. Depending on the polarisation, it reflects 77% along a, 66% along b and 73% along c, a contrast of 11 points.", "The absorption of a small sphere of it in water has no strong, clear peak between 0.5 and 5 eV, but rises to 88 μm² per μm³ by 5 eV. The sphere's plasmon needs ε₁ near −3.5 and a small ε₂.", "From 3.29 eV to 3.82 eV, ε₁ is negative for one polarisation and positive for another, and that is the widest of several such stretches. But to count as hyperbolic it has to be larger in size than ε₂ in both, and no such range is 0.05 eV wide. Within that stretch it comes nearest at 3.48 eV, where ε is −3.0 + 5.0i along a, −3.8 + 5.9i along b and 1.1 + 5.5i along c."]}, "run_times": {"this_property": ["Our DFT code, r²SCAN single point with independent-particle optics (5 atoms, 600 k-points, 74 bands, k·p interpolation between the k-points): 70 s on 4 vCPUs (AMD EPYC)."]}}